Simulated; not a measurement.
{"formula": "Pr2Ti2O7", "space_group": "P2_1", "property": "electric field gradients and quadrupole couplings", "method": {"name": "r²SCAN", "program": "our DFT code", "known_error": "In our tests on 74 crystals, 83 quadrupole couplings of various elements lay typically 10% from the measured ones, and within 25% four times in five, though small ones can be far off."}, "notes": ["The gradients are for atoms at rest. Vzz is the tensor's principal value of largest size. A coupling is the size of eQVzz/h, for the isotope's tabulated quadrupole moment Q (Stone, IAEA, INDC(NDS)-0833, 2021). A site's number counts its element's sites in the structure's order.", "Any hyperfine field from the 4f moments of Pr is left out.", "The remaining notes are on the crystal's structure and ground state.", "Pr is calculated as trivalent, with its 4f electrons held in the core, so their moment and levels are left out. Its PAW file is pslibrary's, regenerated with an added f projector that was set by agreement with VASP.", "Pr's filled 4f level can really lie above the anions' bands, and narrow the gap greatly.", "The gap in r²SCAN is usually too narrow, unless a real 4f level lies inside it."], "caution": "Some of these results are doubtful; see the notes after them.", "structure": {"cell": {"a": 7.717, "b": 5.527, "c": 13.125, "beta": 98.52}, "sites": [["Pr", "2a", 0.1461, 0, 0.0742], ["Pr", "2a", 0.2285, 0.5979, 0.408], ["Pr", "2a", 0.2806, 0.1073, 0.6185], ["Pr", "2a", 0.3503, 0.565, 0.8824], ["Ti", "2a", 0.0316, 0.5932, 0.6194], ["Ti", "2a", 0.0737, 0.0652, 0.8207], ["Ti", "2a", 0.4154, 0.5583, 0.1743], ["Ti", "2a", 0.4722, 0.0951, 0.3783], ["O", "2a", 0.0248, 0.9064, 0.6844], ["O", "2a", 0.0396, 0.3387, 0.5181], ["O", "2a", 0.0796, 0.8008, 0.906], ["O", "2a", 0.1125, 0.3954, 0.7264], ["O", "2a", 0.1286, 0.2824, 0.9282], ["O", "2a", 0.1741, 0.6538, 0.1958], ["O", "2a", 0.2231, 0.0474, 0.392], ["O", "2a", 0.273, 0.6786, 0.5928], ["O", "2a", 0.3272, 0.0083, 0.8065], ["O", "2a", 0.3754, 0.2801, 0.1099], ["O", "2a", 0.4089, 0.7673, 0.0597], ["O", "2a", 0.4343, 0.4108, 0.3174], ["O", "2a", 0.4702, 0.3388, 0.5201], ["O", "2a", 0.4993, 0.9007, 0.2705]], "relaxed_in": "r²SCAN", "starting_structure": "a calculated one from the Materials Project"}, "values": {"sites": {"Pr1": {"Vzz_1e21_V_per_m2": null}, "Pr2": {"Vzz_1e21_V_per_m2": null}, "Pr3": {"Vzz_1e21_V_per_m2": null}, "Pr4": {"Vzz_1e21_V_per_m2": null}, "Ti1": {"Vzz_1e21_V_per_m2": -3.26, "asymmetry": 0.8, "Vzz_axis": "towards a neighbouring O", "isotope": "49Ti", "quadrupole_coupling_size_MHz": 19.5, "highest_NQR_line_MHz": 3.89}, "Ti2": {"Vzz_1e21_V_per_m2": -4.73, "asymmetry": 0.82, "Vzz_axis": "towards a neighbouring O", "isotope": "49Ti", "quadrupole_coupling_size_MHz": 28.3, "highest_NQR_line_MHz": 5.62}, "Ti3": {"Vzz_1e21_V_per_m2": -2.65, "asymmetry": 0.83, "Vzz_axis": "at 69° to its shortest bond (to O)", "isotope": "49Ti", "quadrupole_coupling_size_MHz": 15.8, "highest_NQR_line_MHz": 3.15}, "Ti4": {"Vzz_1e21_V_per_m2": -3.72, "asymmetry": 0.77, "Vzz_axis": "towards a neighbouring O", "isotope": "49Ti", "quadrupole_coupling_size_MHz": 22.2, "highest_NQR_line_MHz": 4.46}, "O1": {"Vzz_1e21_V_per_m2": 2.0, "asymmetry": 0.39, "isotope": "17O", "quadrupole_coupling_size_MHz": 1.24, "highest_NQR_line_MHz": 0.361}, "O2": {"Vzz_1e21_V_per_m2": -1.91, "asymmetry": 0.72, "isotope": "17O", "quadrupole_coupling_size_MHz": 1.18, "highest_NQR_line_MHz": 0.327}, "O3": {"Vzz_1e21_V_per_m2": -0.64, "asymmetry": 0.59, "isotope": "17O", "quadrupole_coupling_size_MHz": 0.394, "highest_NQR_line_MHz": 0.112}, "O4": {"Vzz_1e21_V_per_m2": 0.91, "asymmetry": 0.64, "isotope": "17O", "quadrupole_coupling_size_MHz": 0.562, "highest_NQR_line_MHz": 0.158}, "O5": {"Vzz_1e21_V_per_m2": 0.61, "asymmetry": 0.52, "isotope": "17O", "quadrupole_coupling_size_MHz": 0.378, "highest_NQR_line_MHz": 0.108}, "O6": {"Vzz_1e21_V_per_m2": 2.03, "asymmetry": 0.58, "isotope": "17O", "quadrupole_coupling_size_MHz": 1.26, "highest_NQR_line_MHz": 0.357}, "O7": {"Vzz_1e21_V_per_m2": 1.63, "asymmetry": 0.92, "isotope": "17O", "quadrupole_coupling_size_MHz": 1.01, "highest_NQR_line_MHz": 0.27}, "O8": {"Vzz_1e21_V_per_m2": 2.75, "asymmetry": 0.14, "isotope": "17O", "quadrupole_coupling_size_MHz": 1.7, "highest_NQR_line_MHz": 0.508}, "O9": {"Vzz_1e21_V_per_m2": -2.37, "asymmetry": 0.72, "isotope": "17O", "quadrupole_coupling_size_MHz": 1.47, "highest_NQR_line_MHz": 0.406}, "O10": {"Vzz_1e21_V_per_m2": 0.88, "asymmetry": 0.62, "isotope": "17O", "quadrupole_coupling_size_MHz": 0.546, "highest_NQR_line_MHz": 0.154}, "O11": {"Vzz_1e21_V_per_m2": 0.92, "asymmetry": 0.93, "isotope": "17O", "quadrupole_coupling_size_MHz": 0.568, "highest_NQR_line_MHz": 0.152}, "O12": {"Vzz_1e21_V_per_m2": 2.18, "asymmetry": 0.48, "isotope": "17O", "quadrupole_coupling_size_MHz": 1.35, "highest_NQR_line_MHz": 0.389}, "O13": {"Vzz_1e21_V_per_m2": -1.92, "asymmetry": 0.69, "isotope": "17O", "quadrupole_coupling_size_MHz": 1.19, "highest_NQR_line_MHz": 0.331}, "O14": {"Vzz_1e21_V_per_m2": -0.76, "asymmetry": 0.5, "isotope": "17O", "quadrupole_coupling_size_MHz": 0.469, "highest_NQR_line_MHz": 0.135}}}, "ground_state": {"method": "r²SCAN", "program": "our DFT code", "energy_above_hull_meV_per_atom": 0, "magnetic_order_without_4f_moments": "none"}, "notes_on_the_results": {"notes": ["In 10²¹ V/m², Vzz comes out as +21.2 (asymmetry 0.37) at Pr1, +11.4 (asymmetry 0.77) at Pr2, +11.6 (asymmetry 0.54) at Pr3 and −15.4 (asymmetry 0.80) at Pr4. That isn't given as a value, since the 4f electrons are frozen as a round shell, which leaves out their own gradient.", "Where the asymmetry is near 1, Vzz's sign and axis say little.", "The remaining notes are on the crystal's structure and ground state.", "Learned potentials relaxed some other structures of this formula and put them higher, and DFT didn't calculate them, so one may still be lower."]}, "run_times": {"this_property": ["Our DFT code, r²SCAN single point with electric field gradients (44 atoms, 80 k-points): 52 s on 16 vCPUs (AMD EPYC)."]}}